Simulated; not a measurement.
{"material": "amorphous Ge₂₉Se₃₈Te₃₃", "family": "selector and phase-change alloys", "design": {"base": "Ge", "second": "Te", "second_percent": 33, "third": "Se", "third_percent": 38, "fourth": null, "fourth_percent": 0}, "nominal_atomic_percent": {"Ge": 29.0, "Se": 38.0, "Te": 33.0}, "method": "One cell of this glass, which learned potentials quenched from the melt and DFT then relaxed. One cell's values scatter about the glass's. The melts were cooled under a load, which was chosen to bring six trial glasses near their measured densities. So fast a quench leaves more disorder than a real glass has, and the composition may really crystallise or unmix. VASP then calculated the cells in r²SCAN+rVV10 at one k-point, without spin. A cell counts as relaxed if no force is over 0.15 eV/Å. A learned potential proposes how the ions follow a strain or a field, and directions in which it slides are pinned. That can leave one cell's modulus a fifth too high. The moduli are Voigt's averages, an upper bound. Neighbours are counted within 0.4 Å of the sum of their covalent radii but not across four-membered rings, and their means are over the atoms. The mean bond length averages each kind of bond's median. The formation energy is from the elements' crystals and molecules, whose runs had their own cutoff and k-meshes, with no correction. The electrons' responses are plain r²SCAN's. The spectrum is of independent electrons on a finer mesh, with the empty bands raised by HSE06's shift. Tauc's line is fitted where α is 100,000 to 400,000 per cm. The index is at 1550 nm, from that spectrum alone. The index leaves out the defects' absorption, below the Tauc gap or under 0.25 eV in r²SCAN. A nearly gapless cell's index can be a fifth from the others'.", "check_against_measurements": {"summary": "Against measurements on chalcogenide films and glasses, this method's mean error, and its root-mean-square error in a change, were: density 3% low and 4% (32 cases, and 1 with no value); Young's modulus 14% low and 20% (32 cases); index 7% high and 11% (18 cases); dielectric constant κ 4% high and 24% (8 cases, and 2 with no value); Tauc gap 22% low and 29% (27 cases). Over amorphous materials of all sorts, they were 1% high and 2% for 50 bond lengths, and 1% high and 13% for 53 coordination numbers. Between like materials the Tauc gap did no better than predicting no change. There were too few cases to judge dielectric constant κ. No formation energy or thermal conductivity was compared.", "properties": {"density": {"bar": "met", "least_change_taken_as_resolved": "10%"}, "Young's modulus": {"bar": "missed, with an error in a change of 20%, against a bar of 13% and 44% for predicting no change", "least_change_taken_as_resolved": "22%"}, "refractive index": {"bar": "missed, with an error in a change of 11%, against a bar of 3.5% and 22% for predicting no change", "least_change_taken_as_resolved": "13%"}, "mean bond length": {"bar": "missed, with an error in a change of 2.7% among films, against a bar of 2% and 22% for predicting no change", "least_change_taken_as_resolved": "4%"}, "mean coordination number": {"bar": "missed, with an error in a change of 13% (15% among films), against a bar of 10% and 69% for predicting no change", "least_change_taken_as_resolved": "17%"}}, "failed": {"Tauc gap, between like materials": "an error in a change of 29%, against a bar of 9% and 24% for predicting no change"}}, "atoms_in_the_cell": {"Ge": 29, "Se": 38, "Te": 33}, "density_g_per_cm3": 4.873, "youngs_modulus_gpa": 14.794, "mean_coordination": 2.6, "mean_bond_length_angstrom": 2.509, "formation_energy_ev_per_atom": -0.084, "bulk_modulus_gpa": 13.561, "shear_modulus_gpa": 5.612, "failures": [], "structure_from_the_learned_potential": {"cubic_cell_side_angstrom": 14.648, "positions_angstrom": {"Ge": [[1.973, 4.273, 3.51], [14.635, 4.318, 12.686], [3.098, 5.232, 11.121], [2.194, 8.177, 5.374], [4.803, 12.343, 2.805], [0.457, 11.038, 0.121], [7.005, 7.517, 1.531], [1.535, 2.237, 10.171], [3.756, 2.659, 6.475], [4.215, 7.813, 8.515], [13.007, 13.579, 1.863], [10.573, 4.508, 10.748], [1.725, 14.233, 1.083], [3.978, 9.846, 0.381], [11.414, 3.741, 7.404], [4.436, 14.231, 5.186], [3.411, 6.761, 2.222], [9.05, 5.428, 13.467], [8.42, 4.123, 2.511], [13.373, 8.42, 12.008], [14.043, 2.274, 1.002], [13.562, 9.772, 6.257], [12.908, 11.238, 9.487], [5.784, 5.459, 5.094], [9.94, 8.796, 14.314], [13.935, 5.981, 5.899], [11.886, 3.854, 3.702], [10.34, 11.373, 6.708], [12.32, 0.56, 5.285]], "Se": [[4.068, 8.306, 3.943], [4.037, 10.578, 12.82], [12.396, 6.138, 4.079], [1.75, 4.426, 9.355], [9.834, 3.299, 12.848], [14.477, 2.109, 11.833], [13.845, 2.533, 3.397], [12.738, 0.532, 0.099], [10.634, 3.632, 1.746], [2.137, 10.508, 1.761], [9.984, 10.07, 1.624], [4.42, 4.698, 2.768], [5.857, 10.543, 1.69], [3.139, 1.359, 4.4], [0.442, 13.768, 3.022], [1.724, 5.817, 5.771], [2.839, 9.374, 7.291], [1.164, 6.174, 2.118], [13.367, 4.322, 0.038], [12.951, 11.338, 1.075], [1.716, 1.938, 0.66], [3.355, 12.147, 4.672], [2.174, 4.922, 13.297], [4.71, 5.772, 7.607], [1.179, 13.063, 13.719], [10.603, 2.575, 5.385], [11.55, 10.15, 5.057], [8.385, 5.529, 4.377], [4.125, 7.505, 0.067], [7.597, 8.544, 13.915], [13.755, 3.881, 6.982], [4.082, 14.123, 1.33], [6.138, 3.092, 5.855], [13.981, 11.838, 7.422], [7.351, 5.133, 0.548], [0.367, 9.389, 4.41], [10.912, 6.63, 14.331], [14.504, 9.626, 10.238]], "Te": [[2.43, 13.488, 8.272], [13.471, 5.959, 11.017], [8.611, 0.532, 0.979], [4.752, 0.246, 7.696], [10.933, 13.886, 3.388], [7.162, 1.903, 2.966], [5.301, 3.845, 11.216], [13.387, 13.104, 11.214], [8.107, 4.888, 9.237], [7.708, 8.579, 6.84], [7.613, 13.438, 9.64], [13.673, 7.706, 7.828], [9.681, 12.733, 13.459], [3.107, 7.775, 10.885], [0.434, 8.566, 13.939], [7.797, 6.728, 11.52], [10.891, 14.247, 11.462], [6.717, 13.652, 3.993], [6.69, 0.966, 13.614], [3.865, 1.445, 11.113], [0.682, 0.914, 8.069], [9.21, 7.933, 3.053], [11.465, 2.278, 9.497], [7.505, 11.711, 11.947], [8.391, 0.433, 7.183], [11.288, 9.964, 12.418], [7.834, 11.189, 5.98], [8.042, 1.152, 11.155], [5.353, 12.874, 13.285], [6.388, 9.109, 9.192], [10.206, 6.026, 7.759], [10.898, 13.935, 7.377], [10.511, 10.279, 9.076]]}}, "structure_relaxed_by_dft": {"cubic_cell_side_angstrom": 14.698, "positions_angstrom": {"Ge": [[2.025, 4.25, 3.456], [0.027, 4.336, 12.794], [3.056, 5.234, 11.082], [2.175, 8.196, 5.357], [4.832, 12.462, 2.903], [0.557, 11.156, 0.092], [7.05, 7.538, 1.562], [1.442, 2.26, 10.192], [3.788, 2.712, 6.699], [4.221, 7.877, 8.468], [13.14, 13.627, 1.873], [10.683, 4.584, 10.772], [1.84, 14.351, 1.141], [4.042, 9.942, 0.406], [11.514, 3.74, 7.424], [4.433, 14.343, 5.322], [3.414, 6.786, 2.211], [9.153, 5.471, 13.504], [8.488, 4.131, 2.462], [13.383, 8.476, 12.115], [14.117, 2.293, 1.053], [13.578, 9.7, 6.277], [12.874, 11.237, 9.489], [5.759, 5.483, 5.165], [9.943, 8.834, 14.423], [13.982, 5.982, 5.832], [11.903, 3.819, 3.69], [10.302, 11.323, 6.701], [12.389, 0.568, 5.353]], "Se": [[4.056, 8.341, 3.931], [4.086, 10.595, 12.841], [12.376, 6.121, 4.051], [1.61, 4.45, 9.366], [9.961, 3.36, 12.872], [14.517, 2.127, 11.947], [13.9, 2.528, 3.445], [12.852, 0.539, 0.118], [10.682, 3.53, 1.712], [2.202, 10.621, 1.771], [9.98, 10.147, 1.647], [4.432, 4.711, 2.727], [5.906, 10.728, 1.691], [3.065, 1.411, 4.635], [0.516, 13.808, 3.037], [1.728, 5.836, 5.743], [2.794, 9.417, 7.273], [1.18, 6.149, 2.056], [13.422, 4.326, 0.067], [13.072, 11.415, 0.982], [1.753, 2.012, 0.732], [3.405, 12.22, 4.801], [2.236, 4.956, 13.309], [4.682, 5.8, 7.601], [1.317, 13.214, 13.789], [10.633, 2.576, 5.404], [11.544, 10.022, 5.106], [8.417, 5.534, 4.334], [4.144, 7.591, 0.089], [7.62, 8.559, 13.959], [13.835, 3.848, 6.873], [4.166, 14.339, 1.552], [6.15, 3.139, 5.991], [13.964, 11.786, 7.41], [7.418, 5.154, 0.511], [0.31, 9.348, 4.403], [10.952, 6.684, 14.507], [14.463, 9.634, 10.272]], "Te": [[2.428, 13.537, 8.48], [13.483, 5.971, 11.175], [8.522, 0.522, 0.939], [4.749, 0.252, 7.86], [11.129, 13.81, 3.483], [7.205, 1.949, 2.933], [5.236, 3.813, 11.064], [13.342, 13.084, 11.252], [8.125, 4.903, 9.211], [7.671, 8.457, 6.65], [7.723, 13.468, 9.615], [13.738, 7.625, 7.845], [9.643, 12.77, 13.498], [3.133, 7.77, 10.85], [0.521, 8.681, 13.938], [7.925, 6.728, 11.501], [10.914, 14.33, 11.536], [6.742, 13.723, 4.161], [6.674, 1.014, 13.561], [3.748, 1.467, 11.201], [0.634, 0.84, 8.135], [9.276, 7.952, 3.078], [11.714, 2.351, 9.565], [7.457, 11.784, 12.012], [8.416, 0.535, 7.252], [11.275, 9.984, 12.482], [7.839, 11.097, 5.808], [8.022, 1.171, 11.124], [5.204, 12.939, 13.18], [6.474, 9.059, 9.068], [10.286, 6.023, 7.789], [10.871, 13.954, 7.352], [10.478, 10.274, 9.113]]}}, "run_times": ["melt and quench on a learned NEP in LAMMPS, and an anneal on PET-MAD-S 1.6, 6 runs (100 atoms): 903 to 1,177 s each on 4 vCPUs (AMD EPYC).", "r²SCAN+rVV10 relaxation in VASP, 6 runs (100 atoms): 433 to 1,400 s each on 16 vCPUs (AMD EPYC, Intel Xeon).", "r²SCAN response to a field in VASP, 4 runs (100 atoms): 3,098 to 6,825 s each on 16 vCPUs (AMD EPYC, Intel Xeon).", "r²SCAN+rVV10 force constants in VASP, 2 runs (100 atoms): 375 to 808 s each on 16 vCPUs (AMD EPYC).", "r²SCAN+rVV10 elastic constants in VASP, 6 runs (100 atoms): 891 to 2,380 s each on 16 vCPUs (AMD EPYC).", "HSE06 levels in VASP, 4 runs (100 atoms): 205 to 265 s each on 16 vCPUs (AMD EPYC, Intel Xeon).", "r²SCAN optical spectrum in VASP, 4 runs (100 atoms): 709 to 1,191 s each on 16 vCPUs (AMD EPYC)."]}